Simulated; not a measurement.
{"formula": "MgHg4S5", "space_group": "I-4m2", "property": "refractive index and optical absorption", "method": {"name": "r²SCAN+rVV10 by independent particles, moved to HSE06's gap, without excitons, local fields, phonons or spin–orbit coupling", "program": "dft", "known_error": "In our tests on 54 crystals with direct gaps over 1.2 eV, it missed the refractive index measured below the gap by 3% on average, while Abbe numbers were about a quarter too high, and absorption near the edge was often only half the measured."}, "notes": ["The remaining notes are on the crystal's structure and ground state.", "The ground state's two gaps alone don't show whether spin–orbit coupling has inverted the bands."], "caution": "Some of these results are doubtful; see the notes after them.", "structure": {"cell": {"a": 4.143, "c": 29.059}, "sites": [["Mg", "2a", 0, 0, 0], ["Hg", "4e", 0, 0, 0.1988], ["Hg", "4e", 0, 0, 0.4037], ["S", "2c", 0, 0.5, 0.25], ["S", "4f", 0, 0.5, 0.0448], ["S", "4f", 0, 0.5, 0.6476]], "relaxed_in": "r²SCAN+rVV10", "starting_structure": "a calculated one, made by putting other elements into a structure from the Materials Project or the Crystallography Open Database and relaxing it with the learned potential PET-OMat"}, "values": {"refractive_index_at_long_wavelengths": 2.72, "electronic_permittivity": 7.39, "refractive_index_at_589_nm": 2.66, "refractive_index_at_589_nm_by_polarisation": {"across c": 2.62, "along c": 2.74}, "birefringence_at_long_wavelengths": 0.053, "birefringence_at_589_nm": 0.121, "abbe_number": null, "onset_of_direct_absorption_at_1_per_μm_eV": 0.98, "onset_above_band_gap_eV": 0.02, "onset_of_direct_absorption_at_10_per_μm_eV": 2.46, "direct_absorption_at_589_nm_per_μm": 9.9, "efficiency_of_an_ideal_solar_cell_0.5_μm_thick_by_direct_absorption_percent": 30.1}, "ground_state": {"method": "r²SCAN+rVV10", "program": "dft", "energy_above_hull_meV_per_atom": 50, "magnetic_order": "none"}, "notes_on_the_results": {"notes": ["Every transition is moved up by 0.59 eV, which makes the least direct gap 0.96 eV, as in HSE06. That is also its band gap.", "The transition across r²SCAN+rVV10's least direct gap, at Γ, is allowed: its Kane energy 2|p|²/m is 4.2 eV, as a mean over polarisations (6.2 across c and 0.00 along c). That is summed over the 2 transitions within about 0.03 eV of the lowest. Another strong transition lies only 0.14 eV higher, and isn't counted.", "Some polarisation reaches 1 per μm at 0.97 eV, and at 1.11 eV all of them do, a spread of 0.14 eV. By axis, it is first reached at 0.97 eV across c and 1.11 eV along c.", "Up to 8 eV, the mean ε₂, smoothed, has a peak of 6.3 at 3.6 eV.", "Light of 589 nm lies above the direct gap, so the index there is the real part of a complex one, which we haven't tested and which can change fast with the wavelength. The mean index rises by 0.0567 from 656 to 486 nm, for an Abbe number of 29.3, which doesn't count, since the crystal absorbs at or near those wavelengths.", "Sunlight (AM1.5G) offers 50.6 mA/cm² above the band gap of 0.96 eV, of which a film 500 nm thick on a mirror, with no reflection at its front, absorbs 48.9. With only the radiative loss of a perfect absorber with that gap, a film's efficiency would be 30.1%. That is as uncertain as the absorption near the edge.", "The shift exceeds the gap that it corrects, so the strength of the absorption near the edge is uncertain. If p, d or f levels of Hg form a band edge, spin–orbit coupling mixes them, which can shrink the spread between polarisations.", "The onsets share the error of HSE06's gap. In our tests on 27 semiconductors to which it gave under 1 eV, HSE06 missed the measured gap by 0.2 eV on average.", "The remaining notes are on the crystal's structure and ground state.", "In r²SCAN+rVV10, a gap as narrow as this crystal's is often half the real one, or less."]}, "run_times": {"this_property": ["HSE06 single point (10 atoms, 81 k-points): 35 s on 16 vCPUs (AMD EPYC).", "r²SCAN+rVV10 single point with independent-particle optics, 2 runs (10 atoms, 144 k-points): 33 s (1 k-point for the optics, 14 empty bands) and 3.0 min (46 empty bands) on 4 vCPUs (AMD EPYC).", "Together these used 23 vCPU-minutes."]}}